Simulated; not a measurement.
{"reaction": "Fe(hfac)2 → Fe(hfac) + hfac", "what": "Loss of hfac from bis(hexafluoroacetylacetonato)iron as a radical, in the gas", "ligands": {"hfac": "hexafluoroacetylacetonato"}, "about": "Each species is calculated as one uncharged molecule in vacuum, in its lowest form found, whatever its form in a real solid, liquid or vapour. Molecules are chosen to fill series, and some have never been made.", "series": ["Loss of hfac from M(hfac)2 as a radical, in the gas", "Loss of X from FeX2 as a radical, in the gas"], "method": {"program": "The DFT code, in Gaussian basis sets, with all electrons and scalar relativity (X2C).", "structures": "Shapes, conformers and spins were searched with the learned potential OrbMol-v2. The lowest few of each spin were then relaxed in PBE0-D3(BJ), which also gave the harmonic vibrations. That used x2c-TZVPPall on C and H, and the energies' basis on other atoms.", "energies": "Single points on those structures, each with a search for lower electronic states, in x2c-TZVPPall (quadruple zeta from K on) with added diffuse functions, and with no counterpoise correction. Open shells are unrestricted, and so is a singlet where that lowers it. Each species has the spin that is lowest in ωB97M-V, which is the main method. ωB97M(2) is a double hybrid. Its second-order term can fail badly for a partly filled d shell, above all in the first row.", "thermal_terms": "An ideal gas at 1 bar, of rigid rotors with PBE0-D3(BJ)'s unscaled harmonic vibrations. The entropy of modes under about 100 cm⁻¹ is damped by Grimme's formula. Only one conformer counts, so entropies and free energies of floppy molecules are rough. All the methods share these terms, and the spin–orbit shift.", "charges_and_bond_orders": "Intrinsic charges and spin populations come from the DFT code's own form of intrinsic atomic orbitals, and bond orders are Wiberg–Mayer indices in similar orbitals.", "spin_orbit_coupling": "Only degenerate radicals' first-order lowering is counted, from their PBE0 orbitals, or for a free atom from the DFT code's built-in PBE atom."}, "check_against_measurements": "This reaction counts as unchecked, as the check had too few cases like it. On 30 measured transition metals' bond enthalpies (nearly all to F, Cl or methyl, and none of them to Zr or Hf), ωB97M-V is off by a mean of 18 kJ/mol (4.8%), and passes the marks that were set beforehand.", "check_of_the_search": "Of 139 random reactions that were searched again, with 2.5 times the effort and other random starts, 0 of 263 species and 2 of 32 saddles came out over 4 kJ/mol lower. The largest fall in a barrier was 41 kJ/mol (13%). The reaction enthalpies moved by a mean of 0.1 kJ/mol (0.04%). That leaves out 1 whose repeat hadn't ended.", "doubts": ["Some of these results are doubtful; see the notes after them."], "products_less_reactants": {"enthalpy_at_298_K_kJ_per_mol": {"ωB97M-V": 506.0, "PBE0-D3(BJ)": 496.4, "r²SCAN-D4": 513.9, "ωB97M(2)": 500.5}, "agreement": "The 4 values agree on its sign. They span 18 kJ/mol, or 3% of ωB97M-V's.", "its_parts_kJ_per_mol": {"ωB97M-V electronic energy": 516.7, "spin–orbit shift": 0.0, "PBE0-D3(BJ) zero-point energy": -11.2, "heating to 298 K": 0.5}, "PBE0-D3(BJ)_entropy_at_298_K_J_per_mol_K": 225, "ωB97M-V_Gibbs_energy_at_1_bar_kJ_per_mol": {"298 K": 439, "500 K": 391, "700 K": 343}, "D3(BJ)_dispersion's_part_of_PBE0's_value_kJ_per_mol": 11.5}, "the_broken_bond_in_PBE0-D3(BJ)": {"ligand": "hfac", "binds": "by 2 of its 2 possible donor atoms", "distances_Å": {"Fe–O": [1.951, 1.951]}, "sum_of_those_bonds'_orders": 0.64, "ligand's_intrinsic_charge_e": -0.71, "ligand's_Bader_charge_e": -0.77, "electronic_energy_to_part_the_unrelaxed_fragments_kJ_per_mol": 542, "their_relaxation_afterwards_kJ_per_mol": {"the rest": -3, "the ligand": -34}}, "ceilings_on_the_rate": {"method": "A rough ceiling, as no path was searched: the equilibrium constant, times the rate at which the two products would rejoin if every collision of hard spheres 5 Å across did so, and at most kT/h. A barrier to rejoining, a change of spin or the need to line up makes the real rate lower, perhaps by powers of ten. It's the forward rate alone, in the high-pressure limit, so a small molecule at a reactor's pressure can be far slower, and a surface far faster. The rates aren't checked against measurements, and an error of 10 kJ/mol changes one 8-fold at 300 °C. The methods share their entropies, whose error can be tenfold too, and isn't in the spread.", "200 °C": {"log10_of_the_rate_per_s": {"ωB97M-V": -34.3, "PBE0-D3(BJ)": -33.3, "r²SCAN-D4": -35.2, "ωB97M(2)": -33.7}, "spread_across_methods_in_powers_of_ten": 1.9, "in_ωB97M-V": {"set_by": "the products' parting", "ΔH_kJ_per_mol": 505, "log10_of_the_prefactor_of_exp(−ΔH/RT)_per_s": 21.4}}, "300 °C": {"log10_of_the_rate_per_s": {"ωB97M-V": -24.5, "PBE0-D3(BJ)": -23.7, "r²SCAN-D4": -25.3, "ωB97M(2)": -24.0}, "spread_across_methods_in_powers_of_ten": 1.6, "in_ωB97M-V": {"set_by": "the products' parting", "ΔH_kJ_per_mol": 503, "log10_of_the_prefactor_of_exp(−ΔH/RT)_per_s": 21.4}}, "400 °C": {"log10_of_the_rate_per_s": {"ωB97M-V": -17.7, "PBE0-D3(BJ)": -16.9, "r²SCAN-D4": -18.3, "ωB97M(2)": -17.2}, "spread_across_methods_in_powers_of_ten": 1.4, "in_ωB97M-V": {"set_by": "the products' parting", "ΔH_kJ_per_mol": 502, "log10_of_the_prefactor_of_exp(−ΔH/RT)_per_s": 21.3}}}, "species": [{"species": "Fe(hfac)2", "name": "bis(hexafluoroacetylacetonato)iron", "formula": "C10H2F12FeO4", "spin": "quintet", "⟨S²⟩_in_ωB97M-V": 6.022, "spins_tried": ["singlet", "triplet", "quintet"], "electronic_energies_of_other_low_spins_over_this_one_kJ_per_mol": {"triplet": {"ωB97M-V": 58.3, "PBE0-D3(BJ)": 75.0, "r²SCAN-D4": 47.2, "ωB97M(2)": 32.1}}, "starts_relaxed": {"by the learned potential": 46, "by DFT, until clearly higher": 10}, "in_PBE0-D3(BJ)": {"bonds_to_the_centre": [{"ligand": "hfac", "count": 2, "binds": "by 2 of its 2 possible donor atoms", "distances_Å": {"Fe–O": [1.951, 1.951]}, "sum_of_those_bonds'_orders": 0.64, "ligand's_intrinsic_charge_e": -0.71}], "angles_degrees": {"O–Fe–O": [91, 120]}, "centre's_charge_e": {"intrinsic": 1.43, "Bader": 1.54}, "centre's_intrinsic_spin_population": 3.76, "dipole_moment_D": 0.0, "highest_filled_level_eV": -7.27, "orbital_gap_eV": 4.06, "zero_point_energy_kJ_per_mol": 354.3, "entropy_at_298_K_J_per_mol_K": 727, "strongest_harmonic_infrared_bands_[cm⁻¹,km/mol]": [[1203, 847], [1242, 1006], [1281, 964], [1516, 596], [1667, 506]], "atoms_Å": "Fe 0.000 0.000 0.000; F -4.351 -1.350 -0.789; C -4.039 -1.218 0.499; F -5.096 -0.709 1.131; F -3.804 -2.430 0.998; C -2.790 -0.339 0.648; O -1.779 -0.799 0.060; C -2.872 0.838 1.386; C -1.768 1.668 1.551; C -1.916 2.955 2.375; F -1.622 4.014 1.623; F -3.151 3.115 2.849; F -1.076 2.932 3.409; O -0.610 1.496 1.094; H -3.810 1.112 1.838; F 1.438 -0.050 -4.394; C 2.339 0.401 -3.524; F 3.538 -0.041 -3.903; F 2.350 1.731 -3.586; C 1.971 -0.054 -2.104; O 0.843 0.350 -1.724; C 2.871 -0.837 -1.388; C 2.585 -1.275 -0.099; C 3.615 -2.136 0.645; F 4.706 -2.364 -0.083; F 3.078 -3.313 0.965; F 3.987 -1.529 1.770; O 1.545 -1.046 0.569; H 3.809 -1.110 -1.841"}}, {"species": "Fe(hfac)", "name": "(hexafluoroacetylacetonato)iron", "formula": "C5HF6FeO2", "spin": "sextet", "⟨S²⟩_in_ωB97M-V": 8.759, "spins_tried": ["doublet", "quartet", "sextet"], "electronic_energies_of_other_low_spins_over_this_one_kJ_per_mol": {"broken-symmetry quartet (a mixture of spins, with ⟨S²⟩ = 4.16 in ωB97M-V)": {"ωB97M-V": 1.1, "PBE0-D3(BJ)": 4.1, "r²SCAN-D4": -16.4, "ωB97M(2)": 3.1}}, "starts_relaxed": {"by the learned potential": 58, "by DFT, until clearly higher": 6}, "in_PBE0-D3(BJ)": {"bonds_to_the_centre": [{"ligand": "hfac", "count": 1, "binds": "by 2 of its 2 possible donor atoms", "distances_Å": {"Fe–O": [1.989, 1.989]}, "sum_of_those_bonds'_orders": 0.55, "ligand's_intrinsic_charge_e": -0.79}], "angles_degrees": {"O–Fe–O": [87]}, "centre's_charge_e": {"intrinsic": 0.79, "Bader": 0.78}, "centre's_intrinsic_spin_population": 4.77, "dipole_moment_D": 0.15, "highest_filled_level_eV": -5.5, "orbital_gap_eV": 2.49, "zero_point_energy_kJ_per_mol": 176.0, "entropy_at_298_K_J_per_mol_K": 490, "strongest_harmonic_infrared_bands_[cm⁻¹,km/mol]": [[1203, 479], [1241, 502], [1278, 498], [1474, 215], [1680, 294]], "atoms_Å": "Fe 0.000 0.000 0.000; F -3.250 4.172 0.682; C -2.081 3.759 0.193; F -1.116 4.461 0.785; F -2.058 4.033 -1.110; C -1.851 2.257 0.418; O -0.757 1.839 -0.034; C -2.825 1.513 1.074; C -2.646 0.152 1.293; C -3.741 -0.642 2.020; F -3.247 -1.191 3.127; F -4.193 -1.618 1.235; F -4.777 0.123 2.366; O -1.657 -0.545 0.955; H -3.726 1.994 1.414"}}, {"species": "hfac", "name": "the neutral radical of the hexafluoroacetylacetonato ligand", "formula": "C5HF6O2", "smiles": "[O]C(=CC(=O)C(F)(F)F)C(F)(F)F", "spin": "doublet", "⟨S²⟩_in_ωB97M-V": 0.775}], "notes_on_the_results": {"doubts": ["The methods disagree on the spin of Fe(hfac): the broken-symmetry quartet (a mixture of spins, with ⟨S²⟩ = 4.16 in ωB97M-V) is lower in r²SCAN-D4. Every value is for the sextet."]}, "run_times": ["search over shapes, conformers and spins, with the learned potential OrbMol-v2, 3 runs (14 to 29 atoms): 67 to 156 s each on 4 vCPUs (AMD EPYC, Intel Xeon).", "PBE0-D3(BJ) relaxations and vibrations, in the DFT code (29 atoms): 23,276 s on 16 vCPUs (AMD EPYC).", "single points in four functionals, with PBE0's charges and bond orders, in the DFT code, 2 runs (29 atoms): 945 to 1,579 s each on 16 vCPUs (AMD EPYC, Intel Xeon).", "PBE0-D3(BJ) relaxations and vibrations, in the DFT code, 2 runs (14 to 15 atoms): 222 to 4,969 s each on 8 vCPUs (AMD EPYC).", "single points in four functionals, with PBE0's charges and bond orders, in the DFT code, 3 runs (14 to 15 atoms): 73 to 1,055 s each on 8 vCPUs (AMD EPYC).", "PBE0-D3(BJ) single points of the two unrelaxed fragments, in the DFT code (15 atoms): 39 s on 16 vCPUs (AMD EPYC)."]}